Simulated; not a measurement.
{"film": "amorphous InGaZnO₄ (cooled at 3 K/ps)", "defect": "an oxygen vacancy", "method": "Plane-wave PAW DFT in VASP 6.6.1, with the potentials In_d, Ga_d_GW, Zn, O and H, at 450 eV, in a periodic amorphous cell of about 72 metal atoms, made self-consistent at the one k-point (¼, ¼, ¼). Each run begins with a rough one in PBEsol, which in a charged cell gives a BRMIX warning, as it starts from neutral atoms. Every run is a single point at a structure that r²SCAN relaxed in our DFT code, in a cell that a learned potential had quenched. A defect's structure is a minimum from a search about one site. It needn't be the lowest there, nor its charge the stable one. The cell has one defect for about 100 O, and a uniform background cancels any charge. Its O are matched to the perfect film's by the least movement, which also names any vacant site, and a distance from the defect is from the nearest of that site and its H. r²SCAN and LAK are meta-GGAs, and HSE06 is a screened hybrid. A quadrupole coupling, as NMR sees it, is C_Q = eQV_zz/h, where V_zz is the largest principal value in size of the electric field gradient at the nucleus, with the atoms at rest and no spin. η is that tensor's asymmetry, from 0 to 1, and near 1 the sign of C_Q means little. Q is 2.85783 for ²H, −25.58 for ¹⁷O, 772 for ¹¹⁵In, 107 for ⁷¹Ga and 122 for ⁶⁷Zn, in mb (Pyykkö, Mol. Phys. 116, 1328, 2018), the last good to 8%. The cores are frozen, so their polarisation is left out. The atoms described are any H, any hydroxyl's O, the nearest metal to any H on metal and, where electrons are trapped, the nearby metal or pair of metals whose spheres gain most s electrons in r²SCAN. Beside an H, those must also match the metals that hold the electrons in our DFT code. If that leaves no O or no metal, the most changed one is added, which is that within 4 Å whose 1s level the defect moves most, up or down. In, Ga and Zn count as bonded to O within 2.65, 2.35 and 2.5 Å, and to H within 2.45, 2.2 and 2.25, and H to O within 1.3.", "film's_making": "The film is modelled by 8 cubic, periodic and stoichiometric cells of 168 atoms, with no surface and no hydrogen of their own. A learned potential cooled each from a melt, at 3 K/ps from 1,900 to 700 K, at no pressure. r²SCAN relaxed the cells to zero pressure, though a cube keeps a shear stress of about 1 GPa, and aged them: it put a vacancy (neutral, and +2) or a proton at each O, or a hydride beside each metal atom, relaxed, undid that and relaxed again, and kept any form that was over 0.04 eV lower with no O–O or metal–metal bond. A wider search can still find lower ones. A sputtered or ALD film isn't made so, and its structure may differ.", "known_errors": "Against PySCF's r²SCAN with all electrons in 11 small molecules, the gradients at In, Ga and Zn were on average 10 to 12% too small with the usual potentials, and 2 to 4% with semicore ones, which free the next s and p shells. With either they were about 4% too small at O, and 3% too large at H. In four cells of amorphous InGaZnO₄, semicore potentials raised In's by 10%, Ga's by 9% and Zn's by 4%. No value here is corrected for that. In five defects' cells with the usual potentials, a cutoff of 600 eV or four k-points moved an element's in r²SCAN by under 1% on average. No larger cell was tried, and no second code has repeated a film.", "lab_check": "Against seven measured couplings of Zn, Ga and O in crystalline oxides and hydroxides, r²SCAN's median miss was 20%, which misses our bar of 15%, LAK's 20% and HSE06's 18%. r²SCAN's were 20 to 26% too small at three Ga, 43% at the one Zn, and up to 17% too large at three O. With semicore potentials, which we tried afterwards, its median miss was 18%. We found none at In or H, or in a film.", "series": "Quadrupole couplings: oxygen vacancies in amorphous InGaZnO₄ (cooled at 3 K/ps)", "cell": {"name": "cell 1, site 114", "atoms_with_no_defect": "In24 Ga24 Zn24 O96", "side_Å": 12.86, "film's_density_g/cm³": 5.88}, "charge": "0", "metals_about_the_vacant_site_in_the_perfect_film": "InGaZn2", "atoms_within_4_Å_of_the_defect_or_described_below,_by_their_numbers_in_this_cell,_xyz_in_Å": "the vacant site: 0.00 0.00 0.00; In 15: 0.30 -0.14 -1.46; Ga 44: 0.13 -1.18 1.32; Zn 65: 0.93 1.71 0.99; O 101: 1.27 0.02 2.13; O 90: -1.57 -0.46 1.93; Zn 49: -2.63 -0.30 0.33; O 110: 1.41 -2.42 0.29; O 82: -0.75 2.42 1.46; O 79: -0.23 2.74 -1.22; O 143: -2.87 0.74 -1.22; O 141: -1.04 0.68 -3.01; O 109: 3.24 -0.26 -0.57; O 153: 1.67 0.29 -3.02; O 152: 0.13 -2.17 -2.73; Ga 32: -1.90 2.18 -1.98; O 159: -2.78 -2.20 0.21; O 122: -0.24 -2.67 2.44; O 127: 2.70 2.36 1.14; Ga 33: 3.10 -2.07 -0.55; Zn 69: 0.80 -3.48 -1.39; In 23: -2.32 1.69 2.60; Zn 48: -2.64 -0.42 -2.84; Ga 36: 0.95 0.75 3.77", "about_this_form": ["The film doesn't go back once this defect is undone, so its changes include a lasting rearrangement."], "nuclei": [{"nucleus": "¹⁷O of atom 152", "is": "the most changed O within 4 Å", "neighbours_(and_how_many_O_each_metal_has)": "Ga at 1.86 Å (4 O), Zn at 1.98 Å (5 O), Ga at 2.09 Å (6 O), In at 2.39 Å (3 O)", "from_the_defect_Å": 3.49, "in_the_perfect_film": "Ga at 1.83 Å (4 O), Zn at 1.91 Å (5 O), In at 2.14 Å (5 O)", "moved_from_there_Å": 0.7, "in_the_perfect_film_in_r²SCAN": {"C_Q_MHz": 5.55, "η": 0.46}, "C_Q_MHz": {"r²SCAN": 2.99, "LAK": 2.89, "HSE06": 3.07}, "η": {"r²SCAN": 0.8, "LAK": 0.76, "HSE06": 0.85}}, {"nucleus": "¹¹⁵In of atom 15", "is": "a metal with a share of the trapped electrons", "neighbours": "O at 2.11, 2.21 and 2.39 Å; nearest metal Ga at 2.97 Å", "from_the_defect_Å": 1.5, "in_the_perfect_film": "O at 2.07, 2.09, 2.14, 2.16 and 2.24 Å; nearest metal Ga at 3.04 Å", "moved_from_there_Å": 0.55, "s_electrons_gained_in_r²SCAN": 0.23, "in_the_perfect_film_in_r²SCAN": {"C_Q_MHz": -145, "η": 0.59}, "C_Q_MHz": {"r²SCAN": -471, "LAK": -482, "HSE06": -499}, "η": {"r²SCAN": 0.43, "LAK": 0.42, "HSE06": 0.42}}], "other_atoms_within_4_Å": {"columns": "the atom (and its neighbours), its distance from the defect in Å, C_Q in MHz in the perfect film in r²SCAN, the same here in r²SCAN, LAK and HSE06, and η here in r²SCAN", "rows": ["Ga 44 (4 O, was 5 O) 1.77 -13.1 11.6 10.9 12.4 0.58", "Zn 65 (3 O, was 4 O) 2.18 36.7 -35.1 -35.3 -36.5 0.88", "O 101 (Ga2Zn) 2.48 4.76 -3.86 -3.69 -4.04 0.77", "O 90 (In2GaZn) 2.53 -1.80 -2.67 -2.57 -2.70 0.63", "Zn 49 (4 O, was 5 O) 2.67 -27.6 32.1 32.7 32.8 0.58", "O 110 (InGa2Zn) 2.81 -2.49 -2.98 -2.87 -3.06 0.11", "O 82 (In2Zn) 2.93 5.02 5.32 4.89 5.60 0.44", "O 79 (InGa2, was InGa2Zn) 3.01 3.20 -3.21 -3.21 -3.22 0.68", "O 143 (GaZn3) 3.21 2.23 -2.76 -2.68 -2.85 0.82", "O 141 (In2GaZn) 3.26 1.27 1.45 1.39 1.46 0.85", "O 109 (In2Ga) 3.30 3.61 3.75 3.53 3.95 0.32", "O 153 (In3Ga, was In3) 3.46 4.78 1.57 1.43 1.73 0.40", "Ga 32 (5 O) 3.50 -8.8 -10.9 -11.0 -11.3 0.42", "O 159 (InGaZn) 3.55 4.55 4.24 3.88 4.45 0.77", "O 122 (In2GaZn) 3.63 3.78 3.85 3.54 4.07 0.16", "O 127 (InZn3) 3.76 -2.36 1.98 1.91 2.02 0.92", "Ga 33 (4 O) 3.77 19.6 15.8 15.9 16.5 0.16", "Zn 69 (5 O) 3.83 18.6 21.0 21.5 21.3 0.55", "In 23 (6 O) 3.87 154 -139 -138 -144 0.13", "Zn 48 (4 O) 3.90 -20.1 21.4 21.7 21.8 0.86", "Ga 36 (4 O) 3.96 19.7 -13.3 -13.4 -13.9 0.89"]}, "run_times": ["r²SCAN ground state, with core levels and field gradients, in VASP, 2 runs (167 to 168 atoms): 471 to 915 s each on 16 vCPUs (Intel Xeon).", "LAK ground state, with core levels and field gradients, in VASP (167 atoms): 889 s on 16 vCPUs (AMD EPYC).", "HSE06 ground state, with core levels and field gradients, in VASP (167 atoms): 3,235 s on 16 vCPUs (Intel Xeon)."]}